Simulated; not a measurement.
{"formula": "C12H30N2O14", "space_group": "P-1", "property": "relaxed structure and formation energy", "method": {"name": "r²SCAN+rVV10", "program": "dft", "known_error": "On molecular and organic crystals with hydrogen in our tests, none with a Hubbard U, it put 14 formation energies 0.1 eV per atom below their measured enthalpies, and made volumes 5% too small, on average. Its competing phases and elements may have used any of our builds. Put on one zero, their energies agreed within 0.13 meV per atom in nine of ten, but about one magnetic run in fifty ended in another state."}, "notes": ["A learned potential took the relaxation's first steps, and DFT finished it. No distortion of lower symmetry was looked for, except any that an order of spins or orbitals brings, so the crystal may be unstable against one.", "The hull is built from a list of measured and predicted phases of these elements, in the same method. Most of those were relaxed by a learned potential and then loosely by DFT, which in a few left the potential's cell as it was.", "The formation energy leaves out zero-point energy, which matters with so much hydrogen.", "The cohesive energy is relative to free atoms, and not to free molecules.", "An organic compound can lie far above the hull and still keep, since its bonds change only over high barriers.", "The groups are judged by their atoms' distances, and leave out bonds to metals.", "A label such as C1 counts that element's sites, in the structure's order.", "The formation energy is relative to graphite, H₂ molecules, O₂ molecules and N₂ molecules.", "Our list of phases has no other structure of this formula, so none was compared.", "In a crystal of molecules, the gap in r²SCAN+rVV10 was typically 35 to 45% narrower than by G₀W₀ in our tests."], "values": {"formation_energy_eV_per_atom": -0.449, "energy_above_hull_meV_per_atom": 354, "cohesive_energy_eV_per_atom": 4.1, "band_gap_eV": 3.72, "gap_is_direct": true, "least_direct_gap_eV": 3.72, "density_g_per_cm3": 1.51, "volume_Å3_per_atom": 8.09, "magnetic_order": "none", "covalent_groups_of_non_metals_per_formula_unit": {"C12H24O6": 1, "H2O": 2, "HNO3": 2}, "dimensions_of_bonding": 0, "is_polar": false, "nearest_neighbours_Å": {"H–O": 0.98, "C–H": 1.09, "O–N": 1.22, "C–O": 1.42}, "neighbours": {"C1, C2, C3, C4, C5 and C6": "2 H at 1.09 to 1.10 Å (108 to 109° apart), 1 O at 1.42 to 1.43 Å and 1 C at 1.50 Å (O–C–C 108 to 110°)", "H1, H2, H3, H4, H5, H6, H7, H8, H9, H10, H12 and H14": "1 C at 1.09 to 1.10 Å", "H11 and H13": "1 O at 0.98 Å, facing 1 O at 1.75 to 1.78 Å (O–H···O 166 to 169°)", "H15": "2 O at 1.07 and 1.41 Å (165° apart)", "O1, O2 and O6": "2 C at 1.42 to 1.43 Å (112° apart)", "O3 and O7": "1 N at 1.22 Å", "O4": "3 H (2 at 0.98 and 1 at 1.41 Å)", "O5": "1 H at 1.07 Å and 1 N at 1.34 Å", "N": "3 O (2 at 1.22 and 1 at 1.34 Å)"}, "lowest_mixture_of_other_formulas": [{"formula": "H2O", "space_group": "R-3", "share_of_atoms": 0.517, "formation_energy_eV_per_atom": -1.067, "structure_is_from": "the Materials Project"}, {"formula": "(NH4)2CO3·H2O", "space_group": "Pnma", "share_of_atoms": 0.293, "formation_energy_eV_per_atom": -0.855, "structure_is_from": "OQMD"}, {"formula": "C", "share_of_atoms": 0.19}], "energy_above_that_mixture_meV_per_atom": 354}, "structure": {"cell": {"a": 7.291, "b": 7.565, "c": 9.474, "alpha": 73.29, "beta": 69.88, "gamma": 87.57}, "sites": [["C", "2i", 0.03, 0.1108, 0.2609], ["C", "2i", 0.0404, 0.726, 0.6798], ["C", "2i", 0.0763, 0.1314, 0.8084], ["C", "2i", 0.2507, 0.2019, 0.8306], ["C", "2i", 0.2556, 0.648, 0.4576], ["C", "2i", 0.4086, 0.726, 0.2988], ["H", "2i", 0.0548, 0.875, 0.0886], ["H", "2i", 0.0582, 0.0007, 0.3544], ["H", "2i", 0.0516, 0.2271, 0.7054], ["H", "2i", 0.0794, 0.3315, 0.3419], ["H", "2i", 0.0844, 0.6191, 0.7658], ["H", "2i", 0.1264, 0.6, 0.441], ["H", "2i", 0.1683, 0.1524, 0.1616], ["H", "2i", 0.2179, 0.3263, 0.8698], ["H", "2i", 0.2931, 0.0962, 0.9183], ["H", "2i", 0.308, 0.5294, 0.5289], ["H", "2i", 0.3108, 0.0148, 0.4735], ["H", "2i", 0.3664, 0.8567, 0.2344], ["H", "2i", 0.3743, 0.1611, 0.5399], ["H", "2i", 0.4243, 0.6277, 0.2311], ["H", "2i", 0.4888, 0.2495, 0.3079], ["O", "2i", 0.1144, 0.9547, 0.7846], ["O", "2i", 0.2024, 0.7869, 0.5359], ["O", "2i", 0.2687, 0.5725, 0.0365], ["O", "2i", 0.3462, 0.1462, 0.4495], ["O", "2i", 0.4113, 0.6458, 0.7844], ["O", "2i", 0.4094, 0.2444, 0.6838], ["O", "2i", 0.4684, 0.8178, 0.9176], ["N", "2i", 0.3816, 0.6818, 0.9205]], "relaxed_in": "r²SCAN+rVV10", "before_relaxation": {"source": "a measured one from the Crystallography Open Database", "space_group": "P-1", "cell": {"a": 7.465, "b": 7.814, "c": 9.692, "alpha": 73.16, "beta": 68.71, "gamma": 87.82}, "sites": [["C", "2i", 0.0259, 0.1021, 0.2618], ["C", "2i", 0.0406, 0.7373, 0.6831], ["C", "2i", 0.0823, 0.1344, 0.8024], ["C", "2i", 0.2548, 0.2035, 0.8204], ["C", "2i", 0.2557, 0.6503, 0.4699], ["C", "2i", 0.4098, 0.7181, 0.3124], ["H", "2i", 0.0335, 0.8766, 0.1029], ["H", "2i", 0.0509, 0.0072, 0.3444], ["H", "2i", 0.0588, 0.2185, 0.7134], ["H", "2i", 0.0665, 0.3202, 0.3289], ["H", "2i", 0.0816, 0.6487, 0.7601], ["H", "2i", 0.1427, 0.5978, 0.4618], ["H", "2i", 0.1473, 0.1358, 0.1699], ["H", "2i", 0.2253, 0.3126, 0.8545], ["H", "2i", 0.2891, 0.1118, 0.8997], ["H", "2i", 0.3043, 0.5553, 0.5373], ["H", "2i", 0.322, 0.035, 0.461], ["H", "2i", 0.3717, 0.8286, 0.2518], ["H", "2i", 0.382, 0.164, 0.514], ["H", "2i", 0.4265, 0.627, 0.2567], ["H", "2i", 0.499, 0.255, 0.286], ["O", "2i", 0.1193, 0.9636, 0.7774], ["O", "2i", 0.1993, 0.7938, 0.537], ["O", "2i", 0.2617, 0.5849, 0.0476], ["O", "2i", 0.3555, 0.1472, 0.4397], ["O", "2i", 0.4083, 0.6469, 0.7996], ["O", "2i", 0.4128, 0.2446, 0.6738], ["O", "2i", 0.4645, 0.8196, 0.9243], ["N", "2i", 0.377, 0.6875, 0.9314]]}}, "measured": ["Measured at 100 K: a = 7.465 Å, b = 7.814 Å, c = 9.692 Å, α = 73.16°, β = 68.71° and γ = 87.82° (Calleja et al., New Journal of Chemistry, 2003; COD 7050438). The relaxed volume is 6.7% smaller. In the measured cell, the relaxed fractional coordinates put every atom but H within 0.16 Å of its measured place, and every H within 0.27 Å. A measured place of H is often rough, above all where it was found with X-rays, which hardly see H and put it too near the atom that it is bonded to."], "notes_on_the_results": {"notes": ["Its volume ends 7% smaller than in the measured structure from which it began. The calculation leaves out thermal and zero-point expansion.", "The strongest bonds, judged by their lengths, form separate C₁₂H₂₄O₆ and NH₃O₄ groups, and the shortest contact between those is H–O at 1.75 Å. Between atoms other than H it is O–O at 2.71 Å.", "No moments survive from a start with parallel spins.", "The band gap is direct, at a point near k = (0.36, 0.21, 0.24). The valence bands are as high at a point near k = (0.53, 0.22, 0.2), to within 0.01 eV. The conduction bands are as low at the zone-boundary point k = (0, 0, 0.5), to within 0.01 eV. Here k is in the reciprocal axes of the conventional cell."]}, "run_times": {"relaxation_and_ground_state": ["The learned potential PET-MAD, first guess at the structure, which DFT may not use (58 atoms): 33 s on 4 vCPUs (AMD EPYC).", "r²SCAN+rVV10 single point (58 atoms, 18 k-points, spin-polarised): 10 s on 16 vCPUs (AMD EPYC).", "r²SCAN+rVV10 relaxation, 3 runs (58 atoms): from 13 s (36 k-points, 2 steps) to 23 s (96 k-points, 2 steps) on 16 vCPUs (AMD EPYC), summing to 59 s.", "r²SCAN+rVV10 single point with band energies, 2 runs (58 atoms, 36 k-points): 16 s (bands at 45 k-points) and 22 s (bands at 108 k-points) on 16 vCPUs (AMD EPYC).", "Together these used 31 vCPU-minutes."]}}